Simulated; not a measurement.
{"formula": "RbAsSe2", "space_group": "C2/c", "property": "spin–orbit splittings at the band edges", "method": {"name": "r²SCAN with spin–orbit coupling", "program": "dft", "known_error": "In our tests on 11 semiconductors with no atom heavier than tellurium, r²SCAN's split-off energies were typically 5% under the measured ones (in Carrier and Wei, arXiv:cond-mat/0403409), while its gaps are usually too narrow, and its spin splittings have had only one test against measurement (Sakano et al., arXiv:1205.3005)."}, "notes": ["The bands, and so the gap, were made self-consistent with spin–orbit coupling, with no atom moved.", "The crystal has an inversion, which with time reversal keeps every level twofold, so no band's spins are split.", "Coordinates of k are in the reciprocal axes of the conventional cell.", "The remaining notes are on the crystal's structure and ground state.", "The gap in r²SCAN+rVV10 is typically 20 to 30% too narrow, by our tests."], "values": {"r²SCAN_gap_without_the_coupling_eV": 1.92, "r²SCAN_gap_with_the_coupling_eV": 1.89, "valence_top_at": "near k = (0.5, 0, −0.08)", "conduction_bottom_at": "near k = (0.21, 0, 0.42)", "valence_spin_splitting_meV": 0, "valence_spin_splitting_coefficient_α_eV_Å": 0, "conduction_spin_splitting_meV": 0, "conduction_spin_splitting_coefficient_α_eV_Å": 0}, "structure": {"cell": {"a": 23.221, "b": 9.885, "c": 9.393, "beta": 102.15}, "sites": [["Rb", "4e", 0, 0.0112, 0.25], ["Rb", "4e", 0, 0.4666, 0.25], ["Rb", "8f", 0.2001, 0.0793, 0.3315], ["As", "8f", 0.1077, 0.2983, 0.6503], ["As", "8f", 0.1523, 0.3574, 0.0479], ["Se", "8f", 0.0569, 0.2774, 0.9952], ["Se", "8f", 0.1031, 0.0803, 0.5586], ["Se", "8f", 0.1494, 0.4061, 0.4608], ["Se", "8f", 0.1958, 0.2804, 0.8469]], "relaxed_in": "r²SCAN+rVV10", "starting_structure": "a measured one from the Crystallography Open Database"}, "ground_state": {"method": "r²SCAN+rVV10", "program": "dft", "energy_above_hull_meV_per_atom": 0, "magnetic_order": "none"}, "notes_on_the_results": {"notes": ["Without the coupling, neither edge is a threefold level that lies clear of the other bands, so no split-off energy is given."]}, "run_times": {"this_property": ["r²SCAN single point (32 atoms, 9 k-points): 26 s on 4 vCPUs (Intel Xeon).", "r²SCAN single point (32 atoms, 48 k-points): 41 s on 16 vCPUs (Intel Xeon).", "r²SCAN single point with band energies, 3 runs (32 atoms, 9 k-points): from 35 s (bands at 33 k-points) to 81 s (bands at 47 k-points) on 16 vCPUs (Intel Xeon), summing to 2.6 min.", "r²SCAN+SOC single point with band energies (32 atoms, 9 k-points, with a search for the band edges over many further k-points): 75 s on 16 vCPUs (Intel Xeon).", "Together these used 75 vCPU-minutes."]}}